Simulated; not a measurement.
{"formula": "Ti4In3Al", "space_group": "P4/mmm", "property": "relaxed structure and formation energy", "method": {"name": "r²SCAN", "program": "dft", "known_error": "On alloys and other crystals with few anions or none in our tests, it missed measured formation enthalpies by 0.05 eV per atom and volumes by 1.5% on average. Its competing phases and elements may have used one too. Put on one zero, their energies agreed within 0.13 meV per atom in nine of ten, but about one magnetic run in fifty ended in another state."}, "notes": ["A learned potential took the relaxation's first steps, and DFT finished it. No distortion of lower symmetry was looked for, except any that an order of spins or orbitals brings, so the crystal may be unstable against one.", "The hull is built from a list of measured and predicted phases of these elements, in the same method. Most of those were relaxed by a learned potential and then loosely by DFT, which in a few left the potential's cell as it was.", "In our tests the cohesive energies of 22 transition metals missed by 0.4 eV per atom on average, and a compound carries its elements' errors in proportion.", "The states at the Fermi level are averaged over about 0.1 eV.", "A label such as Ti1 counts that element's sites, in the structure's order.", "The formation energy is relative to ω-Ti (lower in r²SCAN than its usual form), tetragonal In and fcc Al.", "Our list of phases has no other structure of this formula, so none was compared.", "r²SCAN can give a metal moments that are too large, or that the real one lacks, and can choose the wrong order."], "caution": "Some of these results are doubtful; see the notes after them.", "values": {"formation_energy_eV_per_atom": -0.304, "energy_above_hull_meV_per_atom": 5, "cohesive_energy_eV_per_atom": 3.99, "band_gap_eV": 0.0, "states_at_fermi_level_per_eV_per_atom": 0.62, "unenhanced_sommerfeld_coefficient_mJ_per_K2_per_mol_of_atoms": 1.47, "density_g_per_cm3": 6.36, "volume_Å3_per_atom": 18.36, "magnetic_order": "antiferromagnetic", "kind_of_order_is_decided_in_this_method": true, "net_moment_μB_per_formula_unit": 0.0, "dimensions_of_bonding": 3, "is_polar": false, "nearest_neighbours_Å": {"Ti–Al": 2.81, "In–In": 2.94, "Ti–Ti": 2.94}, "neighbours": {"Ti1": "4 Ti at 2.94 Å and 8 In (4 at 3.02 and 4 at 3.03 Å) [cuboctahedron]", "Ti2": "4 Al at 2.81 Å, 4 Ti at 2.94 Å and 4 In at 3.04 Å [cuboctahedron]", "In1": "4 In at 2.94 Å and 8 Ti at 3.02 Å [cuboctahedron]", "In2": "4 In at 2.94 Å and 8 Ti (4 at 3.03 and 4 at 3.04 Å) [cuboctahedron]", "Al": "8 Ti at 2.81 Å and 4 Al at 2.94 Å [cuboctahedron]"}, "lowest_mixture_of_other_formulas": [{"formula": "TiIn", "space_group": "P4/mmm", "share_of_atoms": 0.5, "formation_energy_eV_per_atom": -0.263, "structure_is_from": "the Materials Project"}, {"formula": "Ti2InAl", "space_group": "P4/mmm", "share_of_atoms": 0.5, "formation_energy_eV_per_atom": -0.354, "structure_is_from": "OQMD"}], "energy_above_that_mixture_meV_per_atom": 5}, "structure": {"cell": {"a": 2.936, "c": 17.036}, "sites": [["Ti", "2g", 0, 0, 0.1289], ["Ti", "2g", 0, 0, 0.3885], ["In", "1c", 0.5, 0.5, 0], ["In", "2h", 0.5, 0.5, 0.2584], ["Al", "1d", 0.5, 0.5, 0.5]], "relaxed_in": "r²SCAN", "before_relaxation": {"source": "a calculated one from the Alexandria database", "space_group": "P4/mmm", "cell": {"a": 2.948, "c": 16.953}, "sites": [["Ti", "2g", 0, 0, 0.1272], ["Ti", "2g", 0, 0, 0.3886], ["In", "1c", 0.5, 0.5, 0], ["In", "2h", 0.5, 0.5, 0.2571], ["Al", "1d", 0.5, 0.5, 0.5]]}}, "notes_on_the_results": {"notes": ["The relaxed crystal is itself among the listed phases, one from Alexandria.", "In its magnetic order, a distortion strains the crystal by up to 0.4%, which is averaged out in the structure that is given."]}, "run_times": {"relaxation_and_ground_state": ["The learned potential PET-MAD, first guess at the structure, which DFT may not use (8 atoms): 12 s on 4 vCPUs (AMD EPYC).", "r²SCAN single point, 13 runs: from 9 s (8 atoms, 288 k-points, light settings) to 64 s (8 atoms, 576 k-points, spin-polarised) on 4 vCPUs (AMD EPYC), summing to 6.9 min.", "r²SCAN single point, 8 runs (spin-polarised): from 11 s (16 atoms, 144 k-points, light settings) to 36 s (16 atoms, 288 k-points) on 16 vCPUs (AMD EPYC), summing to 2.5 min.", "r²SCAN relaxation, 4 runs (5 steps): from 12 s (8 atoms, 576 k-points) to 23 s (16 atoms, 160 k-points, spin-polarised) on 16 vCPUs (AMD EPYC), summing to 64 s.", "r²SCAN relaxation (8 atoms, 324 k-points, 5 steps): 17 s on 4 vCPUs (AMD EPYC).", "r²SCAN single point (8 atoms, 288 k-points, spin-polarised, light settings): 66 s on 4 vCPUs (AMD EPYC).", "r²SCAN single point with band energies (16 atoms, 288 k-points, bands at 174 k-points, spin-polarised): 49 s on 16 vCPUs (AMD EPYC).", "Together these used 1.7 vCPU-hours."]}}